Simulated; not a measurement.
{"material": "KNbO₃/Ba₀.₅Ca₀.₅TiO₃ on KNbO₃(001)", "family": "junctions of perovskite oxides", "design": {"substrate": "KNbO3", "face": "001", "first": "KNbO3", "second": "Ba0.5Ca0.5TiO3"}, "junction": "KNbO₃/Ba₀.₅Ca₀.₅TiO₃ on KNbO₃(001)", "structure": "perovskite", "substrate": "KNbO₃", "face": "(001)", "method": {"program": "dft", "version": "0.2.0 for most permittivities and relaxations of superlattices", "settings": "PAW at 520 eV. Each layer is relaxed in r²SCAN as a strained bulk crystal. Its band edges are those of a dielectric-dependent hybrid, which is PBE0 with its share of exact exchange set once to the inverse of the layer's electronic permittivity in r²SCAN. r²SCAN adds the shifts from a finer k-mesh and from spin–orbit coupling. The potentials at the atoms of an r²SCAN superlattice line up the two layers, whose middles are held while the interfaces relax, and the barriers are the mean of its two interfaces'."}, "check_against_measurements": {"summary": "The barrier for holes was compared with five measured junctions (Schafranek et al., 2011; Treske et al., 2015; Baniecki et al., 2017; Kim et al., 2019; Hoffmann et al., 2026), which are too few for a verdict. Two of the five are photoemission values that their authors think 0.3 and 0.4 eV too small, and two more junctions were left out since laboratories disagree. Its mean error was 0.58 eV in a value, more than the measured values' mean size of 0.34 eV, and 0.43 eV in a change between two junctions, which beats predicting no change (0.73 eV) only through one of the five. Two barriers calculated as 1.1 eV were measured as 0.16 and 0.30 eV, and one calculated as −0.54 eV as 0.15 eV. HSE06, which hadn't been chosen beforehand, did better on the same five, with 0.37 eV in a value and 0.16 eV in a change. The barrier for electrons did worse than predicting no change, with a mean error of 1.2 eV on six junctions, whose values were derived from valence offsets and gaps, or from tunnelling fits that their authors call underestimates (Kim et al., 2017 and 2019; Cho et al., 2021). Alloys and the gaps are unchecked.", "properties": {"barrier for holes": {"bar": "missed, with too few cases, an error in a change of 0.43 eV, against a bar of 0.35 and 0.73 for predicting no change, and an error in a value of 0.58 eV, against a bar of 0.17", "least_change_taken_as_resolved": "0.75 eV"}}, "failed": {"barrier for electrons": "an error in a change of 0.83 eV, against a bar of 0.13 and 0.27 for predicting no change"}}, "warnings": "An alloy is one small ordered cell, the interfaces are undoped, and the atoms don't vibrate. Whether a layer could be grown, or would relax its strain, separate or take another structure, is untested. Each bulk layer keeps a centre of inversion, so a ferroelectric is calculated unpolarised. The superlattice's free planes can polarise. In five junctions with a titanate, barring their moves in the plane changed the r²SCAN line-up by up to 0.05 eV. Relaxed in the DFT code's r²SCAN, eleven alloys' lattice constants lay from 0.1% below to 0.8% above the interpolated ones, so an alloy's strains can be out by that much. Two B cations in equal amounts are in rock-salt order, whose gap may be far from a random alloy's. The layers share an AO plane at one interface and a BO₂ plane at the other, and the barriers are the mean of the two. Those planes leave no charge even where the cations' valences differ, so any electron gas is left out.", "definitions": "The barrier for electrons is the second layer's conduction edge less the first's, and that for holes is the first's valence edge less the second's. Of the four methods, the last is the result, and the only one that the check against measurements speaks of. The substrate only sets the lattice in the plane. Strain is positive under tension, against a lattice that in an alloy is interpolated linearly between calculated ones.", "barriers_from_the_first_layer_into_the_second_eV": {"r²SCAN": {"electrons": 0.353, "holes": -0.09}, "HSE06": {"electrons": 0.558, "holes": -0.107}, "dielectric-dependent hybrid": {"electrons": 0.479, "holes": -0.115}, "that hybrid with spin–orbit coupling": {"electrons": 0.515, "holes": -0.11}}, "calculated_alignment": "staggered (type II)", "layers": [{"material": "KNbO₃", "is_an_ordered_model_of_an_alloy": false, "strains_along_the_cell_vectors_in_the_plane_percent": [0.0, 0.0], "principal_strains_in_the_plane_percent": [0.0, 0.0], "strain_along_the_growth_percent": 0.0, "mean_bonds_A": {"Nb–O": 1.998}, "mean_B_O_B_angles_degrees": {"in the plane": 180.0, "across the plane": 180.0}, "electronic_permittivity_r2scan": 5.73, "share_of_exact_exchange": 0.174, "orbitals_of_the_edges_r2scan": {"valence": {"O 2p": 1.0}, "conduction": {"Nb 4d": 1.0}}, "gap_eV": {"r²SCAN": 1.947, "HSE06": 2.828, "dielectric-dependent hybrid": 2.934, "that hybrid with spin–orbit coupling": 2.889}, "structure_before_relaxing_A": {"symbols": ["O", "O", "O", "O", "O", "O", "O", "O", "O", "O", "O", "O", "Nb", "Nb", "Nb", "Nb", "K", "K", "K", "K"], "cell": [[5.652, 0.0, 0.0], [0.0, 5.652, 0.0], [0.0, 0.0, 7.992]], "positions": [[1.2717, 1.5543, -0.199828], [4.0977, 1.2717, 0.199828], [1.5543, 4.3803, -0.199828], [4.3803, 4.0977, 0.199828], [0.28256, 0.0, 1.998], [2.54344, 2.826, 1.998], [1.2717, 1.5543, 4.195828], [4.0977, 1.2717, 3.796172], [1.5543, 4.3803, 4.195828], [4.3803, 4.0977, 3.796172], [-0.28256, 0.0, 5.994], [3.10856, 2.826, 5.994], [0.0, 0.0, 0.0], [2.826, 2.826, 0.0], [0.0, 0.0, 3.996], [2.826, 2.826, 3.996], [2.826, 0.0, 1.998], [0.0, 2.826, 1.998], [2.826, 0.0, 5.994], [0.0, 2.826, 5.994]]}, "structure_after_relaxing_A": {"symbols": ["O", "O", "O", "O", "O", "O", "O", "O", "O", "O", "O", "O", "Nb", "Nb", "Nb", "Nb", "K", "K", "K", "K"], "cell": [[5.652, 0.0, 0.0], [0.0, 5.652, 0.0], [0.0, 0.0, 7.992261]], "positions": [[1.413109, 1.412932, 7.992041], [4.239109, 1.413068, 0.00022], [1.412891, 4.238932, 7.992041], [4.238891, 4.239068, 0.00022], [-0.000508, -0.000347, 1.998065], [2.826508, 2.825653, 1.998065], [1.413109, 1.412932, 3.99635], [4.239109, 1.413068, 3.99591], [1.412891, 4.238932, 3.99635], [4.238891, 4.239068, 3.99591], [5.652508, 0.000347, 5.994196], [2.825492, 2.826347, 5.994196], [0.0, -0.0, 0.0], [2.826, 2.826, 0.0], [0.0, -0.0, 3.99613], [2.826, 2.826, 3.99613], [2.825328, -0.000307, 1.998065], [0.000672, 2.825693, 1.998065], [2.826672, 0.000307, 5.994196], [-0.000672, 2.826307, 5.994196]]}}, {"material": "Ba₀.₅Ca₀.₅TiO₃", "is_an_ordered_model_of_an_alloy": true, "strains_along_the_cell_vectors_in_the_plane_percent": [2.3, 2.3], "principal_strains_in_the_plane_percent": [2.3, 2.3], "strain_along_the_growth_percent": -0.97, "mean_bonds_A": {"Ti–O": 1.982}, "mean_B_O_B_angles_degrees": {"in the plane": 174.8, "across the plane": 170.1}, "electronic_permittivity_r2scan": 5.88, "share_of_exact_exchange": 0.17, "orbitals_of_the_edges_r2scan": {"valence": {"O 2p": 0.996}, "conduction": {"O 2p": 0.01, "Ti 3d": 0.988}}, "gap_eV": {"r²SCAN": 2.21, "HSE06": 3.28, "dielectric-dependent hybrid": 3.298, "that hybrid with spin–orbit coupling": 3.294}, "structure_before_relaxing_A": {"symbols": ["O", "O", "O", "O", "O", "O", "O", "O", "O", "O", "O", "O", "Ti", "Ti", "Ti", "Ti", "Ba", "Ca", "Ba", "Ca"], "cell": [[5.652, 0.0, 0.0], [0.0, 5.652, 0.0], [0.0, 0.0, 7.707187]], "positions": [[1.2717, 1.5543, -0.192693], [4.0977, 1.2717, 0.192693], [1.5543, 4.3803, -0.192693], [4.3803, 4.0977, 0.192693], [0.282581, 0.0, 1.926797], [2.543419, 2.826, 1.926797], [1.2717, 1.5543, 4.046286], [4.0977, 1.2717, 3.660901], [1.5543, 4.3803, 4.046286], [4.3803, 4.0977, 3.660901], [-0.282581, 0.0, 5.78039], [3.108581, 2.826, 5.78039], [0.0, 0.0, 0.0], [2.826, 2.826, 0.0], [0.0, 0.0, 3.853594], [2.826, 2.826, 3.853594], [2.826, 0.0, 1.926797], [0.0, 2.826, 1.926797], [2.826, 0.0, 5.78039], [0.0, 2.826, 5.78039]]}, "structure_after_relaxing_A": {"symbols": ["O", "O", "O", "O", "O", "O", "O", "O", "O", "O", "O", "O", "Ti", "Ti", "Ti", "Ti", "Ba", "Ca", "Ba", "Ca"], "cell": [[5.652, 0.0, 0.0], [0.0, 5.652, 0.0], [0.0, 0.0, 7.737356]], "positions": [[1.354479, 1.4716, 7.599969], [4.254344, 1.428401, 0.002335], [1.397656, 4.223599, 7.735021], [4.297521, 4.1804, 0.137387], [0.079467, 0.146126, 1.934339], [2.676, 2.748942, 1.934339], [1.354479, 1.4716, 4.006065], [4.254344, 1.428401, 3.866343], [1.397656, 4.223599, 3.871013], [4.297521, 4.1804, 3.731291], [5.572533, -0.146126, 5.803017], [2.976, 2.903058, 5.803017], [0.0, 0.0, -0.0], [2.826, 2.826, -0.0], [0.0, 0.0, 3.868678], [2.826, 2.826, 3.868678], [2.834007, -0.008279, 1.934339], [0.058567, 2.766545, 1.934339], [2.817993, 0.008279, 5.803017], [-0.058567, 2.885455, 5.803017]]}}], "superlattice": {"thicknesses_A": {"Ba₀.₅Ca₀.₅TiO₃": 21.3, "KNbO₃": 26.0}, "atoms_held": [1, 3, 6, 8, 11, 14, 17, 20, 23, 26, 29, 31, 34, 36, 39, 42, 45, 48, 51, 53, 56, 59, 63, 66, 70, 73, 76, 79, 82, 85, 89, 92, 95, 98, 102, 105, 108, 111, 115, 118], "structure_before_relaxing_A": {"symbols": ["O", "O", "O", "O", "O", "O", "O", "O", "O", "O", "O", "O", "O", "O", "O", "O", "O", "O", "O", "O", "O", "O", "O", "O", "O", "O", "O", "O", "O", "O", "O", "O", "O", "Ti", "Ti", "Ti", "Ti", "Ti", "Ti", "Ti", "Ti", "Ti", "Ti", "Ti", "Ba", "Ba", "Ba", "Ca", "Ca", "Ca", "Ba", "Ba", "Ca", "Ca", "Ca", "O", "O", "O", "O", "O", "O", "O", "O", "O", "O", "O", "O", "O", "O", "O", "O", "O", "O", "O", "O", "O", "O", "O", "O", "O", "O", "O", "O", "O", "O", "O", "O", "O", "O", "O", "O", "O", "O", "O", "Nb", "Nb", "Nb", "Nb", "Nb", "Nb", "Nb", "Nb", "Nb", "Nb", "Nb", "Nb", "Nb", "K", "K", "K", "K", "K", "K", "K", "K", "K", "K", "K", "K", "K"], "cell": [[5.652, 0.0, 0.0], [0.0, 5.652, 0.0], [0.0, 0.0, 47.252577]], "positions": [[1.354479, 1.4716, 47.11519], [1.354479, 1.4716, 7.599969], [1.354479, 1.4716, 15.337325], [4.254344, 1.428401, 7.739691], [4.254344, 1.428401, 15.477047], [1.397656, 4.223599, 47.250242], [1.397656, 4.223599, 7.735021], [1.397656, 4.223599, 15.472377], [4.297521, 4.1804, 7.874743], [4.297521, 4.1804, 15.612099], [0.079467, 0.146126, 1.934339], [0.079467, 0.146126, 9.671695], [0.079467, 0.146126, 17.409051], [2.676, 2.748942, 1.934339], [2.676, 2.748942, 9.671695], [2.676, 2.748942, 17.409051], [1.354479, 1.4716, 4.006065], [1.354479, 1.4716, 11.743421], [1.354479, 1.4716, 19.480777], [4.254344, 1.428401, 3.866343], [4.254344, 1.428401, 11.603699], [4.254344, 1.428401, 19.341055], [1.397656, 4.223599, 3.871013], [1.397656, 4.223599, 11.608369], [1.397656, 4.223599, 19.345725], [4.297521, 4.1804, 3.731291], [4.297521, 4.1804, 11.468647], [4.297521, 4.1804, 19.206003], [5.572533, 5.505874, 5.803017], [5.572533, 5.505874, 13.540373], [2.976, 2.903058, 5.803017], [2.976, 2.903058, 13.540373], [2.976, 2.903058, 21.277729], [-0.0, -0.0, 0.0], [-0.0, -0.0, 7.737356], [-0.0, -0.0, 15.474712], [2.826, 2.826, 7.737356], [2.826, 2.826, 15.474712], [-0.0, -0.0, 3.868678], [-0.0, -0.0, 11.606034], [-0.0, -0.0, 19.34339], [2.826, 2.826, 3.868678], [2.826, 2.826, 11.606034], [2.826, 2.826, 19.34339], [2.834007, 5.643721, 1.934339], [2.834007, 5.643721, 9.671695], [2.834007, 5.643721, 17.409051], [0.058567, 2.766545, 1.934339], [0.058567, 2.766545, 9.671695], [0.058567, 2.766545, 17.409051], [2.817993, 0.008279, 5.803017], [2.817993, 0.008279, 13.540373], [5.593433, 2.885455, 5.803017], [5.593433, 2.885455, 13.540373], [5.593433, 2.885455, 21.277729], [1.413109, 1.412932, 23.275574], [1.413109, 1.412932, 31.267835], [1.413109, 1.412932, 39.260096], [4.239109, 1.413068, 23.276014], [4.239109, 1.413068, 31.268275], [4.239109, 1.413068, 39.260536], [4.239109, 1.413068, 0.00022], [1.412891, 4.238932, 23.275574], [1.412891, 4.238932, 31.267835], [1.412891, 4.238932, 39.260096], [4.238891, 4.239068, 23.276014], [4.238891, 4.239068, 31.268275], [4.238891, 4.239068, 39.260536], [4.238891, 4.239068, 0.00022], [5.651492, 5.651653, 25.273859], [5.651492, 5.651653, 33.26612], [5.651492, 5.651653, 41.258381], [2.826508, 2.825653, 25.273859], [2.826508, 2.825653, 33.26612], [2.826508, 2.825653, 41.258381], [1.413109, 1.412932, 27.272144], [1.413109, 1.412932, 35.264405], [1.413109, 1.412932, 43.256666], [4.239109, 1.413068, 27.271704], [4.239109, 1.413068, 35.263965], [4.239109, 1.413068, 43.256226], [1.412891, 4.238932, 27.272144], [1.412891, 4.238932, 35.264405], [1.412891, 4.238932, 43.256666], [4.238891, 4.239068, 27.271704], [4.238891, 4.239068, 35.263965], [4.238891, 4.239068, 43.256226], [0.000508, 0.000347, 21.277729], [0.000508, 0.000347, 29.26999], [0.000508, 0.000347, 37.262251], [0.000508, 0.000347, 45.254512], [2.825492, 2.826347, 29.26999], [2.825492, 2.826347, 37.262251], [2.825492, 2.826347, 45.254512], [-0.0, -0.0, 23.275794], [-0.0, -0.0, 31.268055], [-0.0, -0.0, 39.260316], [2.826, 2.826, 23.275794], [2.826, 2.826, 31.268055], [2.826, 2.826, 39.260316], [2.826, 2.826, 0.0], [-0.0, -0.0, 27.271924], [-0.0, -0.0, 35.264185], [-0.0, -0.0, 43.256446], [2.826, 2.826, 27.271924], [2.826, 2.826, 35.264185], [2.826, 2.826, 43.256446], [2.825328, 5.651693, 25.273859], [2.825328, 5.651693, 33.26612], [2.825328, 5.651693, 41.258381], [0.000672, 2.825693, 25.273859], [0.000672, 2.825693, 33.26612], [0.000672, 2.825693, 41.258381], [2.826672, 0.000307, 21.277729], [2.826672, 0.000307, 29.26999], [2.826672, 0.000307, 37.262251], [2.826672, 0.000307, 45.254512], [5.651328, 2.826307, 29.26999], [5.651328, 2.826307, 37.262251], [5.651328, 2.826307, 45.254512]]}, "structure_after_relaxing_A": {"symbols": ["O", "O", "O", "O", "O", "O", "O", "O", "O", "O", "O", "O", "O", "O", "O", "O", "O", "O", "O", "O", "O", "O", "O", "O", "O", "O", "O", "O", "O", "O", "O", "O", "O", "Ti", "Ti", "Ti", "Ti", "Ti", "Ti", "Ti", "Ti", "Ti", "Ti", "Ti", "Ba", "Ba", "Ba", "Ca", "Ca", "Ca", "Ba", "Ba", "Ca", "Ca", "Ca", "O", "O", "O", "O", "O", "O", "O", "O", "O", "O", "O", "O", "O", "O", "O", "O", "O", "O", "O", "O", "O", "O", "O", "O", "O", "O", "O", "O", "O", "O", "O", "O", "O", "O", "O", "O", "O", "O", "O", "Nb", "Nb", "Nb", "Nb", "Nb", "Nb", "Nb", "Nb", "Nb", "Nb", "Nb", "Nb", "Nb", "K", "K", "K", "K", "K", "K", "K", "K", "K", "K", "K", "K", "K"], "cell": [[5.652, 0.0, 0.0], [0.0, 5.652, 0.0], [0.0, 0.0, 47.252577]], "positions": [[1.406363, 1.467102, 0.011966], [1.354479, 1.4716, 7.599969], [1.416934, 1.477304, 15.357013], [4.254344, 1.428401, 7.739691], [4.320833, 1.435066, 15.460525], [1.408787, 4.26748, 0.050523], [1.397656, 4.223599, 7.735021], [1.435017, 4.211324, 15.486434], [4.297521, 4.1804, 7.874743], [4.333866, 4.225144, 15.612477], [0.041382, 0.147619, 1.924106], [0.079467, 0.146126, 9.671695], [0.068472, 0.165028, 17.422368], [2.903061, 2.80332, 1.965401], [2.676, 2.748942, 9.671695], [2.883036, 2.754579, 17.42325], [1.408589, 1.489982, 3.962435], [1.354479, 1.4716, 11.743421], [1.399922, 1.472959, 19.46205], [4.317741, 1.408214, 3.89452], [4.254344, 1.428401, 11.603699], [4.344091, 1.467456, 19.377334], [1.454811, 4.22788, 3.880621], [1.397656, 4.223599, 11.608369], [1.398151, 4.178672, 19.348966], [4.364055, 4.192556, 3.784566], [4.297521, 4.1804, 11.468647], [4.343156, 4.234347, 19.247657], [5.601694, 5.536002, 5.814346], [5.572533, 5.505874, 13.540373], [3.013644, 2.895058, 5.806194], [2.976, 2.903058, 13.540373], [2.990051, 2.871191, 21.300397], [5.624009, 5.519647, 47.235631], [0.0, 0.0, 7.737356], [5.533134, -8.5e-05, 15.490869], [2.826, 2.826, 7.737356], [2.673084, 2.827055, 15.474886], [5.544244, 5.607528, 3.86508], [0.0, 0.0, 11.606034], [5.525918, 0.04739, 19.346786], [2.676864, 2.81947, 3.887693], [2.826, 2.826, 11.606034], [2.626927, 2.827597, 19.365386], [2.78713, 5.621867, 1.945197], [2.834007, 5.643721, 9.671695], [2.755188, 5.644112, 17.45312], [5.402308, 2.619143, 1.988817], [0.058567, 2.766545, 9.671695], [5.32826, 2.760211, 17.403952], [2.796354, 0.004553, 5.816372], [2.817993, 0.008279, 13.540373], [5.479826, 2.835886, 5.844913], [5.593433, 2.885455, 13.540373], [5.423217, 3.019646, 21.041079], [1.415675, 1.399611, 23.185403], [1.413109, 1.412932, 31.267835], [1.378309, 1.419219, 39.259915], [4.263475, 1.371787, 23.229906], [4.239109, 1.413068, 31.268275], [4.194818, 1.415729, 39.259184], [4.248967, 1.464149, 0.041742], [1.436355, 4.193029, 23.241762], [1.412891, 4.238932, 31.267835], [1.378108, 4.232816, 39.26256], [4.305762, 4.157023, 23.282225], [4.238891, 4.239068, 31.268275], [4.195041, 4.235784, 39.261156], [4.294713, 4.260783, 0.087939], [0.030761, 0.007478, 25.261873], [5.651492, 5.651653, 33.26612], [5.650357, 0.004033, 41.246525], [2.834235, 2.807397, 25.26177], [2.826508, 2.825653, 33.26612], [2.822306, 2.822303, 41.262789], [1.424978, 1.444556, 27.271179], [1.413109, 1.412932, 35.264405], [1.449406, 1.413065, 43.266767], [4.249918, 1.444763, 27.26568], [4.239109, 1.413068, 35.263965], [4.267606, 1.411531, 43.262187], [1.424812, 4.270495, 27.263958], [1.412891, 4.238932, 35.264405], [1.44626, 4.23627, 43.252825], [4.24956, 4.272092, 27.254022], [4.238891, 4.239068, 35.263965], [4.27066, 4.235263, 43.248846], [5.632064, 5.490404, 21.315691], [0.004565, 0.007166, 29.265449], [0.000508, 0.000347, 37.262251], [0.001765, 5.643794, 45.253887], [2.834299, 2.837655, 29.266333], [2.825492, 2.826347, 37.262251], [2.853038, 2.857933, 45.250792], [5.648301, 0.099389, 23.248511], [0.0, 0.0, 31.268055], [0.114645, -0.000173, 39.295156], [2.821861, 2.925356, 23.258035], [2.826, 2.826, 31.268055], [2.934786, 2.825265, 39.228095], [2.778819, 2.738036, 47.166168], [0.011162, 5.52864, 27.262193], [0.0, 0.0, 35.264185], [5.530944, 5.644164, 43.321742], [2.835614, 2.701219, 27.26702], [2.826, 2.826, 35.264185], [2.706989, 2.821459, 43.195358], [2.837811, 5.641351, 25.261109], [2.825328, 5.651693, 33.26612], [2.831063, -0.001597, 41.25709], [0.010205, 2.815288, 25.266185], [0.000672, 2.825693, 33.26612], [5.642362, 2.823641, 41.256609], [2.795574, 0.032504, 21.255064], [2.83164, 5.622607, 29.27671], [2.826672, 0.000307, 37.262251], [2.788582, 5.628855, 45.25784], [0.005003, 2.797356, 29.276977], [5.651328, 2.826307, 37.262251], [5.61395, 2.79743, 45.268403]]}}, "run_times": ["r²SCAN relaxation of a strained layer in the DFT code, 4 runs (20 atoms): 16 to 40 s each on 16 vCPUs (AMD EPYC, Intel Xeon).", "r²SCAN bands and permittivity of a strained layer in the DFT code, 2 runs (20 atoms): 78 to 116 s each on 16 vCPUs (Intel Xeon).", "r²SCAN, HSE06, dielectric-dependent hybrid and spin–orbit levels of a strained layer in the DFT code, 2 runs (20 atoms): 92 to 205 s each on 16 vCPUs (AMD EPYC).", "r²SCAN relaxation of the superlattice (120 atoms): 403 s on 16 vCPUs (Intel Xeon).", "r²SCAN relaxation of the superlattice (120 atoms): 331 s on 16 vCPUs (Intel Xeon)."]}